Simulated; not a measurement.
{"formula": "Cs2CuNbSe4", "space_group": "Fddd", "property": "each d shell's own U and V, and the gap and moments with them", "method": {"name": "linear response for U and V in r²SCAN, starting from the crystal as relaxed in r²SCAN+rVV10", "program": "dft", "settings": {"element": "Nb"}, "run_in": "r²SCAN+U+V", "as_run": ["The DFT code calculated U and V by linear response in r²SCAN, without spin and with no atom moved, and repeated that until they were self-consistent."], "by_quantity": ["band gap: r²SCAN with its own U and V"], "in_general": "U, the repulsion within a d shell, and V, that with the ligands' p shells, come from their occupations' response to shifted levels, self-consistently in r²SCAN, on the ground state's structure and magnetic order. A U belongs to its functional and orbitals, here the 2+ ions'. Gaps missed measured ones by 0.4 eV on average in chlorides, bromides and chalcogenides, and 1 in oxides. MnF₂'s is over 3 eV too narrow. The DFT code calculates the states, their responses and each U and V. Our own scripts take means, gaps and orbitals' shares from its outputs, and the middle of any V that it gives only as a range.", "caveats": ["U and V are calculated, but the orbitals on which they act were chosen here partly for giving gaps nearer to some measured ones, perhaps including this crystal's."]}, "notes": ["The DFT code calculated U and V by linear response in r²SCAN, without spin and with no atom moved, and repeated that until they were self-consistent.", "The d shell is full on Cu, which gets no U, since a full shell barely responds."], "structure": {"origin_choice": 2, "cell": {"a": 5.773, "b": 14.454, "c": 25.259}, "sites": [["Cs", "16g", 0.125, 0.125, 0.4461], ["Cu", "8a", 0.125, 0.125, 0.125], ["Nb", "8b", 0.125, 0.125, 0.625], ["Se", "32h", 0.1219, 0.2796, 0.9295]], "relaxed_in": "r²SCAN+rVV10", "starting_structure": "a measured one from the Crystallography Open Database"}, "values": {"mean_U_by_linear_response_in_r²SCAN_in_eV": 3.1, "mean_V_to_the_ligands_by_linear_response_in_r²SCAN_in_eV": 0.39, "band_gap_by_r²SCAN+U+V_in_eV": 2.25, "band_gap_by_r²SCAN+U_with_its_own_U_and_no_V_in_eV": 2.12, "largest_moment_of_an_atom_by_r²SCAN+U+V_in_μB": 0}, "notes_on_the_results": {"notes": ["U: Nb 3.10 eV. V: Nb–Se 0.39 eV at 2.41 Å.", "Raising the d levels of one Nb atom drives electrons out of its shell at 0.760 per eV with the potential held, and at 0.222 once the other electrons have responded. U is roughly the difference of those two rates' reciprocals.", "Occupations of the natural d orbitals, out of 1: Nb, 3.52 electrons, 0.40 × 3, 0.31, 0.26 of each spin.", "Band gap: U and V give 2.25 eV, the same U alone gives 2.12 eV, and plain r²SCAN gives 1.89 eV.", "Within 0.3 eV of the k-mesh's band edges, the valence band is 60% Se p and 35% Cu d, and the conduction band 59% Nb d, 23% Se p and 5% Cu d. Here d is counted on the 2+ ions' orbitals."]}, "run_times": {"this_calculation": ["r²SCAN+U+V self-consistent Hubbard parameters by DFPT with ground states and bands (16 atoms, 5 k-points, 5-point q-mesh): 5.0 min on 16 vCPUs (AMD EPYC)."]}}